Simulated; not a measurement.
{"formula": "Bi2O(PO4)", "space_group": "C2/c", "property": "band gap under pressure", "method": {"name": "r²SCAN, from cells of slightly less and more volume with the shape and atoms relaxed, at 0 K", "program": "dft", "known_error": "In our tests of r²SCAN on nine mostly stiff crystals without moments, the gap's dE/d ln V was on average 1.0 eV from the measured one and its dE/dP 7 meV per GPa, though a soft crystal's error per GPa can be many times that."}, "notes": ["The slopes leave out spin–orbit coupling, which can change them.", "The remaining notes are on the crystal's structure and ground state.", "The gap in r²SCAN is typically 20 to 30% too narrow, by our tests.", "With spin–orbit coupling a gap in r²SCAN is usually too narrow, so it needn't be nearer the real one than the gap without."], "caution": "Some of these results are doubtful; see the notes after them.", "values": {"gap_slope_with_pressure_meV_per_GPa": null, "gap_slope_with_log_volume_eV": null, "least_direct_gap_slope_with_log_volume_eV": null, "hydrostatic_bulk_modulus_GPa": null}, "structure": {"cell": {"a": 12.427, "b": 7.152, "c": 13.335, "beta": 115.28}, "sites": [["Bi", "8f", 0.0637, 0.1996, 0.4799], ["Bi", "8f", 0.1363, 0.2012, 0.8351], ["P", "8f", 0.1688, 0.3095, 0.2866], ["O", "8f", 0.0602, 0.0946, 0.9569], ["O", "8f", 0.1019, 0.3069, 0.16], ["O", "8f", 0.1414, 0.1323, 0.3393], ["O", "8f", 0.1372, 0.4731, 0.3429], ["O", "8f", 0.1959, 0.1851, 0.685]], "relaxed_in": "r²SCAN", "starting_structure": "a calculated one from the Alexandria database"}, "ground_state": {"method": "r²SCAN", "program": "dft", "energy_above_hull_meV_per_atom": 74, "band_gap_eV": 1.93, "band_gap_with_spin_orbit_eV": 1.7, "magnetic_order": "none"}, "notes_on_the_results": {"notes": ["Under pressure the cell's shape doesn't follow smoothly, so the numbers that follow may be far off, and don't count as results. With 2% less and more volume (steps of 0.02 in ln V), and the shape and atoms relaxed, the pressure changes by +0.50 and −1.12 GPa, which is a bulk modulus of 40.3 GPa. Each 1% of volume changes a by 0.31%, b by 0.22% and c by 0.19%, and the angles too. The r²SCAN gap changes by +56 meV when squeezed and by +5 meV when stretched. Those make no single slope. The squeezed side alone gives a dE/d ln V of −2.78 eV and the stretched side 0.26, and neither counts as a result. The least direct gap changes by +51 meV when squeezed and by +4 meV when stretched. Those make no single slope. The squeezed side alone gives a dE/d ln V of −2.57 eV and the stretched side 0.21, and neither counts as a result.", "Its elastic constants didn't settle whether the structure is mechanically stable, and these results are for it with its symmetry kept."]}, "run_times": {"this_property": ["r²SCAN relaxation in a fixed cell, 9 runs (32 atoms, 81 k-points): from 36 s (8 steps) to 2.5 min (9 steps) on 16 vCPUs, summing to 13 min.", "r²SCAN single point with band energies, 3 runs (32 atoms, 24 k-points): from 23 s (bands at 38 k-points) to 27 s (bands at 39 k-points) on 16 vCPUs (Intel Xeon), summing to 75 s.", "Together these used 3.7 vCPU-hours."]}}